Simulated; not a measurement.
{"formula": "OsO2", "space_group": "P4_2/mnm", "property": "Bader charges", "method": {"name": "r²SCAN, with Bader's analysis of the density", "program": "our DFT code", "known_error": "In our tests on over 100 crystals, our DFT code's and VASP's mean charges of an element differed by 0.01 e in the median, and by about 0.3 e at most, in perchlorates, where our DFT code's match a calculation with all the electrons."}, "notes": ["A Bader charge is not an oxidation state: in a salt it's usually smaller, and in an alloy it also counts how the atoms share the space.", "Our own script averages the atoms' charges, and gives any maximum of the density on a bond between two like atoms of a non-metal or metalloid to those atoms.", "Electrons between the atoms, as in an electride, count as an atom's unless the density has a maximum there.", "The values leave out spin–orbit coupling."], "values": {"mean_charges_e": {"Os": 2.01, "O": -1.0}, "mean_basin_volumes_Å3": {"Os": 11.9, "O": 10.0}}, "structure": {"cell": {"a": 4.466, "c": 3.193}, "sites": [["Os", "2a", 0, 0, 0], ["O", "4f", 0.3081, 0.3081, 0]], "relaxed_in": "r²SCAN", "starting_structure": "a measured one from the Crystallography Open Database"}, "ground_state": {"method": "r²SCAN", "program": "our DFT code", "energy_above_hull_meV_per_atom": 0, "magnetic_order": "none"}, "run_times": {"this_property": ["Our DFT code, r²SCAN single point with Bader charges (6 atoms, 1,408 k-points): 8 s on 4 vCPUs (AMD EPYC)."]}}